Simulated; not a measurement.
{"formula": "CaMoO3", "space_group": "P-1", "property": "surface energy and band edges", "of": {"face": "(1 1 -2)", "termination": "O, with O at 0.12 Å and 2 O at 0.23 Å beneath it as cut"}, "method": {"name": "r²SCAN+U (U = 2.7 eV on Mo) on a slab", "program": "dft"}, "notes": ["The cut breaks 13.9 Ca–O (2.37 to 2.76 Å) and 9.2 Mo–O (1.99 to 2.11 Å) bonds per nm², for the two new faces together.", "In the slab, the orbitals that have a U started from the crystal's own filling. The free atoms were slightly shaken. The outer ions' other fillings weren't searched, and one may lie lower.", "The slab is bare and stoichiometric. A learned potential (PET-OMat) chose its cut and starting positions, from which r²SCAN+U relaxed it, with its middle held.", "The remaining notes are on the crystal's structure and ground state.", "The gap in r²SCAN+U may be too narrow, but a U on Mo or W can also open a gap in a crystal that is really a metal.", "r²SCAN+U can choose the wrong magnetic order, or give one to a crystal that really has none."], "caution": "Some of these results are doubtful; see the notes after them.", "structure": {"cell": {"a": 5.436, "b": 5.628, "c": 7.87, "alpha": 89.78, "beta": 89.83, "gamma": 88.64}, "sites": [["Ca", "2i", 0.004, 0.5478, 0.2513], ["Ca", "2i", 0.4813, 0.0569, 0.2499], ["Mo", "1a", 0, 0, 0], ["Mo", "1b", 0, 0, 0.5], ["Mo", "1e", 0.5, 0.5, 0], ["Mo", "1h", 0.5, 0.5, 0.5], ["O", "2i", 0.102, 0.0376, 0.7547], ["O", "2i", 0.1924, 0.2905, 0.0524], ["O", "2i", 0.195, 0.2906, 0.4503], ["O", "2i", 0.2871, 0.8069, 0.046], ["O", "2i", 0.2978, 0.7947, 0.4474], ["O", "2i", 0.4074, 0.5384, 0.7438]], "relaxed_in": "r²SCAN+U (U = 2.7 eV on Mo)", "starting_structure": "a calculated one from the Materials Project", "slab": {"atoms": 80, "thickness_A": 11.1, "surface_cell": {"a": 7.73, "b": 11.19, "gamma": 91.4}}}, "values": {"surface_energy_J_per_m2": null, "ionisation_energy_eV": null, "electron_affinity_eV": null}, "ground_state": {"method": "r²SCAN+U", "program": "dft", "energy_above_hull_meV_per_atom": 0, "magnetic_order": "antiferromagnetic"}, "notes_on_the_results": {"notes": ["Those differ slightly, which adds to the error of any difference between the runs, and can by itself fail a check.", "The slab, or the cell that it's set against, may not have kept the crystal's state of spins and orbitals. So its figures are unreliable, and none is given as a value."], "on_the_method": {"known_error": "None applies, since it gives no value."}}, "run_times": {"this_property": ["The learned potential PET-OMat, first guess at the structure, which DFT may not use (40 atoms): 8 s on 4 vCPUs (Intel Xeon).", "The learned potential PET-OMat, screening and relaxations of candidate slabs, 5 runs: from 1.9 min (at most 96 atoms, 1 face) to 7.8 min (at most 200 atoms, 7 faces) on 16 vCPUs, summing to 20 min.", "r²SCAN+U relaxation in a fixed cell, 6 runs (spin-polarised): from 67 s (40 atoms, 30 k-points, 8 steps) to 10 min (80 atoms, 6 k-points, cell with vacuum, 9 steps) on 16 vCPUs, summing to 26 min.", "r²SCAN+U single point, 11 runs (spin-polarised): from 19 s (40 atoms, 30 k-points) to 4.4 min (40 atoms, 420 k-points) on 16 vCPUs, summing to 21 min.", "r²SCAN+U single point, 3 runs (120 atoms, 35 k-points, spin-polarised, cell with vacuum): 18 to 39 min each on 32 vCPUs, summing to 82 min.", "r²SCAN+U single point (120 atoms, 6 k-points, spin-polarised, cell with vacuum): 35 min on 16 vCPUs (AMD EPYC).", "r²SCAN+U single point, 2 runs (120 atoms, 6 k-points, spin-polarised, cell with vacuum): 91 min to 2.4 h each on 32 vCPUs.", "r²SCAN+U single point, with its SCF unconverged, 2 runs (120 atoms, 6 k-points, spin-polarised, cell with vacuum): 51 to 61 min each on 16 vCPUs (AMD EPYC).", "r²SCAN+U single point with band energies (40 atoms, 16 k-points, bands at 1 k-point, spin-polarised): 26 s on 16 vCPUs (Intel Xeon).", "HSE06 single point with band energies, 2 runs (40 atoms, 16 k-points, bands at 1 k-point, spin-polarised): 94 s to 1.8 min each on 32 vCPUs (AMD EPYC).", "PBEsol+U single point, 2 runs (40 atoms, 8 k-points, spin-polarised): 17 to 32 s each on 4 vCPUs (AMD EPYC).", "PBEsol+U search for the lowest filling of the orbitals (40 atoms, 8 k-points, spin-polarised, light settings): 3.6 min on 4 vCPUs (AMD EPYC).", "Together these used 229 vCPU-hours.", "These runs were for 4 cuts of its faces together."]}}